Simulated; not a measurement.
{"formula": "C20H22CuO4", "space_group": "P-1", "property": "orbital make-up of the electronic states", "method": {"name": "r²SCAN+rVV10, with Löwdin's projections of the states", "program": "our DFT code", "known_error": "In our tests on 61 crystals, our DFT code and VASP agreed within 0.05 eV on a centre and 1 point on a share nine times in ten, but another choice of orbitals often changes a share by 10 to 60% of itself, and typically moves a centre by 0.1 eV, or by 0.3 for an early metal's d and 0.7 for a metal's p."}, "notes": ["Our DFT code projects the states on free atoms' orbitals, made orthogonal by Löwdin's method, and our own script averages over energy, so counts and shares are approximate.", "A shell's centre is the mean energy of the middle 80% of its filled states, over all its element's atoms, and its marks are the means around their 10% and 90% points. Its count includes its share of the bonds, so a formally empty shell has one too.", "What a shell has below the lowest energy that is counted, as in the 2s bands of N, O and F, is left out, so its count can be short.", "Energies are from the valence-band top, and states are counted down to −12 eV. A shell may have gaps between its marks, so its centre is a mean and needn't be a level. Weight in a distant band can pull a mark far out, and the centre too.", "The shares of the highest filled and the lowest empty state are means over any states that are degenerate with them. Those within 0.3 eV can differ, since a flatter band nearby can outweigh that state.", "The rest of the states lies in shells that aren't named, such as most elements' outer s, or in no orbital, as between the atoms. Most metals' empty p shells aren't projected on, so their neighbours' counts and shares take in part of that weight.", "The remaining notes are on the crystal's structure and ground state.", "r²SCAN binds monovalent Cu in oxides too weakly against divalent Cu and the metal, by about 0.1 eV for each Cu atom in our test against measurement. So it makes Cu₂O unstable against CuO and Cu, though the real one is stable.", "Without a U, the gap in r²SCAN+rVV10 of a compound with moments on an open d shell can be several times too narrow.", "r²SCAN+rVV10 can choose the wrong magnetic order, or give one to a crystal that really has none."], "caution": "The crystal's structure or ground state is in some doubt; see the notes after the results.", "values": {"filled_shells": {"Cu 3d": {"electrons_per_atom": 9.2, "centre_eV": -2.39, "lower_mark_eV": -4.8, "upper_mark_eV": -0.9}, "H 1s": {"electrons_per_atom": 0.7, "centre_eV": -5.3, "lower_mark_eV": -9.8, "upper_mark_eV": -3.0}, "C 2p": {"electrons_per_atom": 2.8, "centre_eV": -5.26, "lower_mark_eV": -9.8, "upper_mark_eV": -2.0}, "O 2p": {"electrons_per_atom": 4.7, "centre_eV": -4.18, "lower_mark_eV": -7.9, "upper_mark_eV": -0.9}}, "shares_within_0.3_eV_of_the_valence_band_top_percent": {"O 2p": 41, "C 2p": 40, "Cu 3d": 17, "the rest": 2}, "shares_within_0.3_eV_of_the_conduction_band_bottom_percent": {"Cu 3d": 62, "O 2p": 29, "C 2p": 3, "the rest": 6}, "shares_of_the_highest_filled_state_percent": {"C 2p": 44, "O 2p": 42, "Cu 3d": 12, "the rest": 1}, "shares_of_the_lowest_empty_state_percent": {"Cu 3d": 61, "O 2p": 29, "C 2p": 4, "the rest": 6}, "other_spins_edge_below_the_valence_band_top_eV": 0.1, "other_spins_edge_above_the_conduction_band_bottom_eV": 0.53, "top_and_bottom_have_opposite_spins": false}, "structure": {"cell": {"a": 6.224, "b": 8.106, "c": 8.701, "alpha": 78.1, "beta": 75.72, "gamma": 78.5}, "sites": [["Cu", "1a", 0, 0, 0], ["H", "2i", 0.0534, 0.6481, 0.3085], ["H", "2i", 0.1195, 0.3804, 0.4435], ["H", "2i", 0.1826, 0.1632, 0.5266], ["H", "2i", 0.1941, 0.2239, 0.3173], ["H", "2i", 0.1396, 0.8937, 0.5779], ["H", "2i", 0.1635, 0.6321, 0.7779], ["H", "2i", 0.2331, 0.6133, 0.0489], ["H", "2i", 0.2743, 0.5069, 0.6222], ["H", "2i", 0.4287, 0.6556, 0.6488], ["H", "2i", 0.4334, 0.3057, 0.1052], ["H", "2i", 0.4771, 0.922, 0.4303], ["C", "2i", 0.1035, 0.2506, 0.436], ["C", "2i", 0.1398, 0.7721, 0.5417], ["C", "2i", 0.2092, 0.6993, 0.2645], ["C", "2i", 0.2595, 0.6329, 0.6544], ["C", "2i", 0.2751, 0.7778, 0.3699], ["C", "2i", 0.3174, 0.6791, 0.1081], ["C", "2i", 0.3368, 0.1805, 0.9518], ["C", "2i", 0.3707, 0.1104, 0.8039], ["C", "2i", 0.4598, 0.8625, 0.334], ["C", "2i", 0.483, 0.2725, 0.9854], ["O", "2i", 0.1588, 0.1481, 0.0586], ["O", "2i", 0.224, 0.0179, 0.8038]], "relaxed_in": "r²SCAN+rVV10", "starting_structure": "a measured one from the Crystallography Open Database"}, "ground_state": {"method": "r²SCAN+rVV10", "program": "our DFT code", "energy_above_hull_meV_per_atom": 183, "magnetic_order": "ferromagnetic", "kind_of_order_is_decided_in_this_method": false}, "notes_on_the_results": {"notes": ["The remaining notes are on the crystal's structure and ground state.", "Its volume ends 7% smaller than in the measured structure from which it began. The calculation leaves out thermal and zero-point expansion.", "The magnetic order is undecided, since the lowest states are too close to rank with confidence.", "The gap depends on the order: in r²SCAN+rVV10 and on the same k-points, another state, with opposed spins and no net moment, has a gap that is 0.05 eV wider."]}, "run_times": {"this_property": ["Our DFT code, r²SCAN+rVV10 single point with density of states (47 atoms, 60 k-points, 490-point k-mesh for the density of states, spin-polarised): 3.0 min on 16 vCPUs (Intel Xeon)."]}}